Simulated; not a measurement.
{"formula": "Ba6PtO5", "space_group": "C2/m", "property": "band gap", "method": {"name": "HSE06, without phonons or spin–orbit coupling, but for the values that name the coupling", "program": "dft", "known_error": "We have no test on such crystals, and in our tests on nine compounds of Pd, Pt or Ir without moments, none an oxide, fluoride or chloride, HSE06 missed the measured gap by 0.3 eV on average, either way."}, "notes": ["If this gap lies between the filled and the empty d levels of Pt, excitations within that shell can absorb light far below it.", "The change that spin–orbit coupling makes to the gap is from HSE06 made self-consistent with it.", "Coordinates of k are in the reciprocal axes of the conventional cell."], "values": {"band_gap_eV": 2.96, "gap_type": "indirect", "valence_top_at": "zone-boundary point k = (0, 0, 0.5)", "conduction_bottom_at": "zone-boundary point k = (0.5, 0.5, 0)", "least_direct_gap_eV": 3.02, "least_direct_gap_at": "zone-boundary point k = (0.5, 0.5, 0)", "band_gap_with_spin_orbit_eV": 2.9, "least_direct_gap_with_spin_orbit_eV": 2.96}, "structure": {"cell": {"a": 6.993, "b": 12.107, "c": 6.947, "beta": 109.67}, "sites": [["Ba", "4i", 0.2634, 0, 0.7237], ["Ba", "8j", 0.2296, 0.3194, 0.7489], ["Pt", "2a", 0, 0, 0], ["O", "2d", 0, 0.5, 0.5], ["O", "4g", 0, 0.3308, 0], ["O", "4h", 0, 0.1686, 0.5]], "relaxed_in": "r²SCAN", "starting_structure": "a calculated one from the Alexandria database"}, "ground_state": {"method": "r²SCAN", "program": "dft", "energy_above_hull_meV_per_atom": 86, "band_gap_eV": 2.51, "band_gap_with_spin_orbit_eV": 2.44, "magnetic_order": "none"}, "run_times": {"this_property": ["HSE06 single point with band energies, 2 runs (12 atoms): 10 s (18 k-points, bands at 2 k-points) and 18 s (36 k-points, bands at 6 k-points) on 16 vCPUs (AMD EPYC).", "HSE06+SOC single point with band energies (12 atoms, 18 k-points, bands at 2 k-points): 80 s on 16 vCPUs (AMD EPYC).", "Together these used 29 vCPU-minutes."]}}